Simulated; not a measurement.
{"formula": "Ba2Co2Ge2C", "space_group": "P-1", "property": "electric field gradients and quadrupole couplings", "method": {"name": "r²SCAN", "program": "dft", "known_error": "In our tests on 74 crystals, 83 quadrupole couplings of various elements lay typically 10% from the measured ones, and within 25% four times in five, though small ones can be far off."}, "notes": ["The gradients are for atoms at rest. Vzz is the tensor's principal value of largest size. A coupling is the size of eQVzz/h, for the isotope's tabulated quadrupole moment Q (Stone, IAEA, INDC(NDS)-0833, 2021).", "The remaining notes are on the crystal's structure and ground state.", "r²SCAN puts the magnetic metals Cr, Fe and Co too low in energy beside many of their compounds, so one that has been made can seem unstable, most of all where that element is among its competing phases."], "caution": "Some of these results are doubtful; see the notes after them.", "structure": {"cell": {"a": 4.239, "b": 6.055, "c": 6.54, "alpha": 97.33, "beta": 106.16, "gamma": 105.52}, "sites": [["Ba", "2i", 0.2519, 0.8032, 0.6792], ["Co", "2i", 0.0486, 0.2678, 0.9282], ["Ge", "2i", 0.4425, 0.6209, 0.1771], ["C", "1a", 0, 0, 0]], "relaxed_in": "r²SCAN", "starting_structure": "a calculated one from the Alexandria database"}, "values": {"sites": {"Ba": {"Vzz_1e21_V_per_m2": -5.95, "asymmetry": 0.9, "isotope": "137Ba", "quadrupole_coupling_size_MHz": 34.0, "highest_NQR_line_MHz": 19.2}, "Co": {"Vzz_1e21_V_per_m2": 4.94, "asymmetry": 0.32, "Vzz_axis": "at 15° to its shortest bond (to C)", "isotope": "59Co", "quadrupole_coupling_size_MHz": 50.2, "highest_NQR_line_MHz": 10.6}, "Ge": {"Vzz_1e21_V_per_m2": -10.0, "asymmetry": 0.53, "isotope": "73Ge", "quadrupole_coupling_size_MHz": 47.4, "highest_NQR_line_MHz": 7.72}, "C": {"Vzz_1e21_V_per_m2": -3.72, "asymmetry": 0.15}}}, "ground_state": {"method": "r²SCAN", "program": "dft", "energy_above_hull_meV_per_atom": 120, "magnetic_order": "none"}, "notes_on_the_results": {"notes": ["By Löwdin's projections, Co's d orbitals hold 7.87 electrons, and dxy + dx²−y² − (dxz + dyz)/2 − dz² is +0.35, with z along the axis of Vzz. These counts move charge from anions to cations, so they compare only between sites with like neighbours, and to about 0.03 electron. A positive imbalance makes Vzz more positive, but uneven p orbitals, which aren't counted, often outweigh it.", "At Ba, Ge and C, a coarser mesh of k-points may change the gradient by up to a quarter, or by 0.04 × 10²¹ V/m² where it is small.", "Where the asymmetry is near 1, Vzz's sign and axis say little."]}, "run_times": {"this_property": ["r²SCAN single point with electric field gradients, 2 runs (7 atoms): 31 s (1,440 k-points) and 54 s (2,880 k-points) on 16 vCPUs (AMD EPYC).", "r²SCAN single point (7 atoms, 672 k-points): 27 s on 16 vCPUs (AMD EPYC).", "Together these used 30 vCPU-minutes."]}}